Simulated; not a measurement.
{"step": "CoH(PF3)4* → CoH(PF3)3* + PF3*", "face": "CoAl(110)", "about": "Part of a network of reactions for the thermal atomic layer deposition of CoAl on itself. The slab was cut from the crystal at rev-vdW-DF2's lattice (a = 2.839 Å), and is 6.2 Å thick, with its lowest 50% of atoms held and Al and Co outermost. It's the face that NiAl and RhAl have lowest in rev-vdW-DF2, and its surface energy is 5% above that of CoAl's own lowest, (210), at the middle of the film's range of chemical potentials. In rev-vdW-DF2's tests of this slab with Cl, CO and an adatom, a finer k-mesh than the energies' moved an energy of adsorption by up to 0.02 eV (0.8%), a wider cell (where the site was the same) by 0.006 eV (0.3%), and more held layers by 0.04 eV (1.9%), where the percentages are of those energies' mean size. The clean slab has no moment in rev-vdW-DF2, but r²SCAN+rVV10 has a magnetic state that is 41 meV an atom lower, which isn't used.", "method": "Plane-wave PAW DFT in our DFT code. rev-vdW-DF2 made the structures and vibrations, from starts that learned potentials proposed, and r²SCAN+rVV10, optB88-vdW and RPBE are single points on those structures. optB88-vdW is close kin to rev-vdW-DF2, so their agreement shows little, and RPBE has no dispersion, so it binds large fragments too weakly. A star marks what is adsorbed. Each fragment is alone in its cell on a clean face, where a film that grows is crowded and rough. Energies are electronic, with no zero-point energy unless they say so. The slab is Al56Co56, with its lowest 56 atoms held, in a cell of 1.60 nm² by 27.5 Å, with a dipole correction. Its k-mesh is 2×2 shifted for structures and 2×2 shifted for energies, which are extrapolated from a Gaussian smearing of 0.2 eV. Each energy had a search for lower electronic states. rev-vdW-DF2's also tested for a magnet, and the other methods have spin only where it found one. Wavenumbers are with the slab held still, so by the reduced mass the stretch of a bond to one of its atoms is too low, by up to about half where that atom is much the lighter. Reactants and products are each at their lowest found, and apart, from runs that aren't among those timed here. For a metal complex that any cycle doses, a whole silane, H2, O2, O3 and N2O, that is only among the forms in which it lands from the gas. Free molecules and solids were relaxed in rev-vdW-DF2 too, in cells and meshes of their own, and each method has one cutoff for them and the slab. Atoms count as bonded within 1.22 times the sum of their covalent radii plus 0.1 Å, and hollows of different stacking aren't told apart.", "search": "The learned potential PET-MAD began 36 scans and 80 guesses with the bonds half made, and refined the lowest. Another learned potential climbed from 32 copies of the lowest tops. DFT tried 4 of the lowest paths, and a lower one may exist. Moves between sites and conformers are taken to be faster than the step. One calculator jumped between all these structures, which is the likely cause of any warning on its trajectory's energy.", "known_errors": ["Against 15 barriers of small molecules on Ru, Rh, Ir and NiAl, derived from measurements (three are those of functionals that match molecular beams, one of them RPBE), the mean absolute error was 0.41 eV (46% of the mean size) in rev-vdW-DF2, 0.50 (55%) in r²SCAN+rVV10, 0.35 (39%) in optB88-vdW and 0.16 (18%) in RPBE. On average rev-vdW-DF2 put the 7 from the gas 0.56 eV (77%) too low, the 5 splittings on the surface 0.29 eV (31%) too low and the 3 recombinations 0.28 eV (22%) too high. In rev-vdW-DF2, 29 differences between them of over 0.2 eV (0.87 on average) were 58% off, and 86% had the right sign. So rev-vdW-DF2 missed our pass mark (0.2 eV and 25%, with differences under 50% off and 85% right in sign). RPBE met it. Trends between faces are barely tested. No measured case had a halogen, a precursor or a large ligand, or was on Mo or a silicide.", "In all 26 whole reactions that were checked against tabulated enthalpies (of metal halides, carbonyls and RuO₄), all four methods put the way from the gaseous precursor to the film too far uphill, by a mean 1.6 to 1.9 eV a molecule (47% to 57% of the mean size). Their spread doesn't show this error, and how it's shared among the steps is unknown.", "A random 162 steps were searched again on PET-MAD alone, about three times as hard and from another seed. In rev-vdW-DF2 its top was over 0.1 eV lower (about 14% of a typical barrier) in 24, and that much higher in 11. Only 10 of the lower ones were converged saddles that lead to the products, and those were at most 0.5 eV lower.", "As a test of the program alone, VASP made r²SCAN+rVV10 single points on the same structures for 1099 steps of smaller fragments without spin. Its barriers differed from our DFT code's by a mean 0.004 eV (0.6% of their mean size), and by at most 0.03."], "outcome": "On the lowest proposed path DFT couldn't converge this step's saddle, so the barrier is only an estimate, which may be too high or too low. The top is no stationary point: DFT relaxed it with its reacting coordinates held where PET-MAD's path was highest, and with springs on any other bond within the adsorbate that was about to part. Its distances from the slab were held too, as a first relaxation slid away from that point or was otherwise unsound. ", "in_rev-vdW-DF2": {"apart": {"CoH(PF3)4*": "no bond to the slab", "PF3*": "P to 1 Co"}, "at_the_top": {"bonds_to_the_slab_Å": {"H18–Co(s)": [1.68]}, "own_bonds_Å": {"Co1–P3": 2.47, "F2–P3": 1.6, "P3–F4": 1.59, "P3–F5": 1.59, "Co1–P7": 2.1, "F6–P7": 1.57, "P7–F8": 1.57, "P7–F9": 1.57, "Co1–P11": 2.09, "F10–P11": 1.59, "P11–F12": 1.6, "P11–F13": 1.58, "Co1–P15": 2.07, "F14–P15": 1.59, "P15–F16": 1.58, "P15–F17": 1.59, "Co1–H18": 1.71}, "bader_charge_e": -0.64, "bader_charges_e": {"Co1": 0.11, "F2": -0.83, "P3": 2.23, "F4": -0.82, "F5": -0.79, "F6": -0.78, "P7": 2.41, "F8": -0.79, "F9": -0.78, "F10": -0.82, "P11": 2.26, "F12": -0.83, "F13": -0.79, "F14": -0.83, "P15": 2.31, "F16": -0.79, "F17": -0.82}, "work_function_eV": {"clean": 5.01, "with_it": 5.01}, "d_band_centre_of_the_bonded_atoms_when_clean_eV": -0.72, "largest_move_of_a_slab_atom_Å": 0.17, "wavenumbers_cm-1": "80i 12 18 29 42 45 50 57 58 60 65 70 90 105 110 118 121 142 165 176 184 198 207 210 261 283 307 314 325 335 357 361 372 376 380 417 458 481 485 495 599 709 730 755 768 771 776 784 798 804 851 854 864 1167"}}, "notes": ["CoH(PF3)3* has no energy, as it relaxed to CoH(PF2)(PF3)2* + F*.", "CoH(PF3)4* is taken as it lands from the gas, with no full bond from its Co to the slab. A form with one may be much lower, and may be the one in which it lands on another face.", "Whatever has over nine atoms other than H is in a wider cell than the rest. Each energy is taken against its own cell's clean slab.", "Past the top further bonds part, to give CoH(PF2)(PF3)2* + PF3* + F*, so the path doesn't end at the equation's products, and any backward rate follows only from detailed balance.", "In RPBE the reactant lies above the free molecule at this structure, so that method's rates here mean little."], "run_times": ["a search for a fragment's poses with the learned potential PET-MAD (130 atoms): 1,207 s on 16 vCPUs (AMD EPYC).", "a search for a step's saddles with the learned potential PET-MAD (130 atoms): 5,914 s on 16 vCPUs (AMD EPYC).", "rev-vdW-DF2 search for a saddle and its ends in our DFT code, with the learned potential PET-MAD choosing the steps, 2 runs (130 atoms): 2,879 to 13,208 s each on 16 vCPUs (AMD EPYC, Intel Xeon).", "rev-vdW-DF2 relaxation of a slab in our DFT code (112 atoms): 90 s on 16 vCPUs (AMD EPYC).", "rev-vdW-DF2 single point on a slab in our DFT code, with a search for lower electronic states, 3 runs (112 to 130 atoms): 52 to 3,270 s each on 16 vCPUs (AMD EPYC).", "r²SCAN+rVV10 single point on a slab in our DFT code, with a search for lower electronic states, 2 runs (112 to 130 atoms): 224 to 546 s each on 16 vCPUs (AMD EPYC, Intel Xeon).", "optB88-vdW single point on a slab in our DFT code, with a search for lower electronic states, 2 runs (112 to 130 atoms): 48 to 51 s each on 16 vCPUs (AMD EPYC).", "RPBE single point on a slab in our DFT code, with a search for lower electronic states, 2 runs (112 to 130 atoms): 32 to 48 s each on 16 vCPUs (AMD EPYC).", "searches for saddles and their ends with a learned potential, and not DFT (130 atoms): 13 s on one shared H100.", "rev-vdW-DF2 relaxation of a held top in our DFT code, with the learned potential PET-MAD choosing the steps (130 atoms): 223 s on 16 vCPUs (Intel Xeon).", "rev-vdW-DF2 force constants of an adsorbate by finite differences in our DFT code, 3 runs (130 atoms): 879 to 2,874 s each on 16 vCPUs (AMD EPYC, Intel Xeon)."]}